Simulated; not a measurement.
{"series": "The ions of Ir(acac)ₙ, in the gas", "what_changes": "the number of acac ligands, n", "about": "These values are gathered from the members' own records, and the series may have further members that aren't given here. A pair of members is compared in the methods that have both. The methods disagree on it if two put it in opposite orders, each by more than any stated margin, and it's otherwise too close to tell if one is within that margin. Signs are counted likewise. A percentage is null where the mean size is within the margin. Agreement between methods doesn't show that they're right.", "quantities": [{"quantity": "the vertical ionisation energy, in eV", "methods_and_checks": ["Single points in PySCF, in a triple-zeta basis with diffuse functions (quadruple zeta for CCSD(T)), on ωB97X-D3(BJ) structures, with a shared spin–orbit shift and, unless the value is vertical, zero-point energy. A member may never have been made. The check that follows covers only the members that are marked as within it. On 24 measured vertical ionisation energies of transition metals' compounds (d⁰ and d¹⁰ halides and oxides, metallocenes and two carbonyls), ωB97M-V is off by a mean of 0.22 eV (2.3%), which passes the limit of 5% that was set beforehand, as do its trends."], "members": [{"member": "Ir(acac)", "ωB97M-V": 6.77, "PBE0-D3(BJ)": 6.8, "r²SCAN-D4": 6.88, "B2GP-PLYP-D3(BJ)": 6.97, "CCSD(T)": 7.04}, {"member": "Ir(acac)2", "note": "In r²SCAN-D4, Ir(acac)2⁺ at the neutral's structure slid away from the electronic state that it started in.", "ωB97M-V": 6.98, "PBE0-D3(BJ)": 6.93, "r²SCAN-D4": 6.76, "B2GP-PLYP-D3(BJ)": 7.09}, {"member": "Ir(acac)3", "ωB97M-V": 6.98, "PBE0-D3(BJ)": 6.68, "r²SCAN-D4": 6.44, "B2GP-PLYP-D3(BJ)": 6.86}], "agreement": {"margin": 0.05, "all methods": {"on_each_member's_sign": {"agree": 3, "disagree": 0}, "on_each_pair's_order": {"agree": 0, "disagree": 2, "too_close_to_tell": 1}}, "PBE0-D3(BJ) against ωB97M-V": {"on_each_member's_sign": {"agree": 3, "disagree": 0}, "on_each_pair's_order": {"agree": 1, "disagree": 1, "too_close_to_tell": 1}, "mean_difference": -0.107, "mean_absolute_difference_as_percent_of_the_mean_size": 1.8, "mean_absolute_difference_in_changes_between_members_as_percent_of_their_mean_size": 157.1}, "r²SCAN-D4 against ωB97M-V": {"on_each_member's_sign": {"agree": 3, "disagree": 0}, "on_each_pair's_order": {"agree": 0, "disagree": 2, "too_close_to_tell": 1}, "mean_difference": -0.217, "mean_absolute_difference_as_percent_of_the_mean_size": 4.2, "mean_absolute_difference_in_changes_between_members_as_percent_of_their_mean_size": 309.5}, "B2GP-PLYP-D3(BJ) against ωB97M-V": {"on_each_member's_sign": {"agree": 3, "disagree": 0}, "on_each_pair's_order": {"agree": 1, "disagree": 1, "too_close_to_tell": 1}, "mean_difference": 0.0633, "mean_absolute_difference_as_percent_of_the_mean_size": 2.1, "mean_absolute_difference_in_changes_between_members_as_percent_of_their_mean_size": 152.4}}}, {"quantity": "the adiabatic ionisation energy, in eV", "methods_and_checks": ["Single points in PySCF, in a triple-zeta basis with diffuse functions (quadruple zeta for CCSD(T)), on ωB97X-D3(BJ) structures, with a shared spin–orbit shift and, unless the value is vertical, zero-point energy. A member may never have been made. Each ion has the lowest form that any start reached. Other isomers weren't searched for, and may lie lower. The check that follows covers only the members that are marked as within it. On 23 measured adiabatic ionisation energies of transition metals' compounds (small oxides, carbonyls, Cp compounds and three monofluorides), ωB97M-V is off by a mean of 0.22 eV (2.9%), which passes the limit of 5% that was set beforehand, as do its trends."], "members": [{"member": "Ir(acac)", "ωB97M-V": 6.74, "PBE0-D3(BJ)": 6.78, "r²SCAN-D4": 6.85, "B2GP-PLYP-D3(BJ)": 6.94, "CCSD(T)": 7.02}, {"member": "Ir(acac)2", "note": "In PBE0-D3(BJ) and r²SCAN-D4, Ir(acac)2⁺ slid away from the electronic state that it started in.", "ωB97M-V": 6.85, "PBE0-D3(BJ)": 6.74, "r²SCAN-D4": 6.55, "B2GP-PLYP-D3(BJ)": 6.95}, {"member": "Ir(acac)3", "ωB97M-V": 6.79, "PBE0-D3(BJ)": 6.51, "r²SCAN-D4": 6.32, "B2GP-PLYP-D3(BJ)": 6.63}], "agreement": {"margin": 0.05, "all methods": {"on_each_member's_sign": {"agree": 3, "disagree": 0}, "on_each_pair's_order": {"agree": 1, "disagree": 1, "too_close_to_tell": 1}}, "PBE0-D3(BJ) against ωB97M-V": {"on_each_member's_sign": {"agree": 3, "disagree": 0}, "on_each_pair's_order": {"agree": 1, "disagree": 0, "too_close_to_tell": 2}, "mean_difference": -0.117, "mean_absolute_difference_as_percent_of_the_mean_size": 2.1, "mean_absolute_difference_in_changes_between_members_as_percent_of_their_mean_size": 290.9}, "r²SCAN-D4 against ωB97M-V": {"on_each_member's_sign": {"agree": 3, "disagree": 0}, "on_each_pair's_order": {"agree": 1, "disagree": 1, "too_close_to_tell": 1}, "mean_difference": -0.22, "mean_absolute_difference_as_percent_of_the_mean_size": 4.3, "mean_absolute_difference_in_changes_between_members_as_percent_of_their_mean_size": 527.3}, "B2GP-PLYP-D3(BJ) against ωB97M-V": {"on_each_member's_sign": {"agree": 3, "disagree": 0}, "on_each_pair's_order": {"agree": 1, "disagree": 0, "too_close_to_tell": 2}, "mean_difference": 0.0467, "mean_absolute_difference_as_percent_of_the_mean_size": 2.3, "mean_absolute_difference_in_changes_between_members_as_percent_of_their_mean_size": 327.3}}}, {"quantity": "the adiabatic electron affinity, in eV", "methods_and_checks": ["Single points in PySCF, in a triple-zeta basis with diffuse functions (quadruple zeta for CCSD(T)), on ωB97X-D3(BJ) structures, with a shared spin–orbit shift and, unless the value is vertical, zero-point energy. A member may never have been made. Each ion has the lowest form that any start reached. Other isomers weren't searched for, and may lie lower. The check that follows covers only the members that are marked as within it. On 36 measured adiabatic electron affinities of transition metals' compounds (mostly oxides and carbonyls, with only two halides), ωB97M-V is off by a mean of 0.20 eV (9.8%), which passes the limit of 12% that was set beforehand, as do its trends."], "members": [{"member": "Ir(acac)", "note": "The doublet of Ir(acac)⁻ lies too close to its quartet to be sure of its spin.", "ωB97M-V": 0.72, "PBE0-D3(BJ)": 0.67, "r²SCAN-D4": 0.74, "B2GP-PLYP-D3(BJ)": 0.63, "CCSD(T)": 0.73}, {"member": "Ir(acac)2", "ωB97M-V": 0.97, "PBE0-D3(BJ)": 1.05, "r²SCAN-D4": 1.12, "B2GP-PLYP-D3(BJ)": 1.3}, {"member": "Ir(acac)3", "note": "In ωB97M-V the anion lies above the neutral and a free electron, so it's at best metastable.", "ωB97M-V": -0.08, "PBE0-D3(BJ)": -0.01, "r²SCAN-D4": 0.15, "B2GP-PLYP-D3(BJ)": -0.15}], "agreement": {"margin": 0.05, "all methods": {"on_each_member's_sign": {"agree": 2, "disagree": 1}, "on_each_pair's_order": {"agree": 3, "disagree": 0}}, "PBE0-D3(BJ) against ωB97M-V": {"on_each_member's_sign": {"agree": 2, "disagree": 0, "too_close_to_tell": 1}, "on_each_pair's_order": {"agree": 3, "disagree": 0}, "mean_difference": 0.0333, "mean_absolute_difference_as_percent_of_the_mean_size": 11.3, "mean_absolute_difference_in_changes_between_members_as_percent_of_their_mean_size": 12.4}, "r²SCAN-D4 against ωB97M-V": {"on_each_member's_sign": {"agree": 2, "disagree": 1}, "on_each_pair's_order": {"agree": 3, "disagree": 0}, "mean_difference": 0.133, "mean_absolute_difference_as_percent_of_the_mean_size": 22.6, "mean_absolute_difference_in_changes_between_members_as_percent_of_their_mean_size": 20.0}, "B2GP-PLYP-D3(BJ) against ωB97M-V": {"on_each_member's_sign": {"agree": 3, "disagree": 0}, "on_each_pair's_order": {"agree": 3, "disagree": 0}, "mean_difference": 0.0567, "mean_absolute_difference_as_percent_of_the_mean_size": 27.7, "mean_absolute_difference_in_changes_between_members_as_percent_of_their_mean_size": 40.0}}}, {"quantity": "the peak of the total cross section for ionisation by electrons, in Å²", "methods_and_checks": ["The binary-encounter-Bethe (BEB) model, on PySCF's Hartree–Fock orbitals with its threshold moved to DFT's ionisation energy, or on G₀W₀'s levels from ωB97X-D3(BJ). Both have core potentials beyond Ne. On 1 measured peak cross section of a transition metal's compound, BEB on Hartree–Fock's levels is off by 0.30 Å² (2.0%), but that is too few to judge."], "members": [{"member": "Ir(acac)", "BEB on Hartree–Fock's levels": 21.4, "BEB on G₀W₀'s levels": 25.6}, {"member": "Ir(acac)2", "BEB on Hartree–Fock's levels": 33.6, "BEB on G₀W₀'s levels": 40.8}, {"member": "Ir(acac)3", "BEB on Hartree–Fock's levels": 48.3, "BEB on G₀W₀'s levels": 57.7}], "agreement": {"BEB on G₀W₀'s levels against BEB on Hartree–Fock's levels": {"on_each_member's_sign": {"agree": 3, "disagree": 0}, "on_each_pair's_order": {"agree": 3, "disagree": 0}, "mean_difference": 6.93, "mean_absolute_difference_as_percent_of_the_mean_size": 20.1, "mean_absolute_difference_in_changes_between_members_as_percent_of_their_mean_size": 19.3}}}, {"quantity": "the mean static electronic polarisability, in Å³", "methods_and_checks": ["ωB97M-V without its VV10 term, in PySCF, with all electrons in x2c-TZVPPall and diffuse functions. The polarisability is the electronic part alone, from the dipole in small static fields. The check that follows covers only the members that are marked as within it. On 16 measured polarisabilities (of hydrides, halides, three metallocenes and OsO4), ωB97M-V is off by a mean of 0.31 Å³ (3.6%), which passes the limit of 6% that was set beforehand, as do its trends."], "members": [{"member": "Ir(acac)", "ωB97M-V": 17.3}, {"member": "Ir(acac)2", "ωB97M-V": 27.9}, {"member": "Ir(acac)3", "ωB97M-V": 37.6}]}]}